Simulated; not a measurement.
{"step": "MoBr4* → MoBr3* + Br*", "covered_by": "Br*, 6 in the cell, or 5.3 a nm²", "face": "Mo(110)", "about": "Part of a network of reactions for the thermal atomic layer deposition of Mo on itself. The slab was cut from the crystal at rev-vdW-DF2's lattice (a = 3.149 Å), and is 6.7 Å thick, with its lowest 50% of atoms held. In rev-vdW-DF2's tests of this slab with Cl, CO and an adatom, a finer k-mesh than the energies' moved an energy of adsorption by up to 0.03 eV (1.5%), a wider cell (where the site was the same) by 0.02 eV (0.8%), and more held layers by 0.02 eV (0.9%), where the percentages are of those energies' mean size. ", "method": "Plane-wave PAW DFT in our DFT code. rev-vdW-DF2 made the structures and vibrations, from starts that learned potentials proposed, and r²SCAN+rVV10, optB88-vdW and RPBE are single points on those structures. optB88-vdW is close kin to rev-vdW-DF2, so their agreement shows little. RPBE has no dispersion, so it binds large fragments too weakly, to the slab and to each other. A star marks what is adsorbed. Energies are electronic, with no zero-point energy unless they say so. PET-MAD ran with D3 dispersion. The slab is Mo64, with its lowest 32 atoms held, in a cell of 1.12 nm² by 25 Å, with a dipole correction. Its k-mesh is 2×2 shifted for structures and 3×3 for energies, which are extrapolated from a Gaussian smearing of 0.2 eV. Each energy had a search for lower electronic states. rev-vdW-DF2's also tested for a magnet, and the other methods have spin only where it found one. In a bond or a structure the slab's atoms are marked (s) and the layer's (l), and z is from the slab's highest atom under the layer alone. Atoms count as bonded within 1.22 times the sum of their covalent radii plus 0.1 Å, and hollows of different stacking aren't told apart. Wavenumbers are with the slab held still, so by the reduced mass the stretch of a bond to one of its atoms is too low, by up to about half where that atom is much the lighter. The layer is held still too, so the stretch of a heavy atom's bond to one of its light atoms can be several times too low. The layer's copies are spectators, and whatever the equation names is added to them. Every structure has that same count, which stay whole on the slab but are arranged anew, and its energy is taken against the layer alone, as its own search arranged it, which needn't be the lowest way. What is added can squeeze the spectators into the rest of a small cell, which can cost more than on a wide face at this coverage. Only a metal atom that is added, bare or in a complex, may bond to spectators, and not if one of its ligands is their like. Any other bond to one counts as another species, and so as another step. Whether such a layer would form, or last at a process's temperature, isn't tested here. Each reactant and product is at its lowest found, in a cell of its own with the whole layer. But MoBr4* was sought by landing the free molecule, so a lower form may lie behind a barrier. A path may pass through such a form, and the values still count from the given one.", "the_layer_alone_in_rev-vdW-DF2": {"copies_by_their_bonds": {"Br to 3 Mo": 6}}, "search": "The learned potential PET-MAD began 18 scans and 40 guesses with the bonds half made, tried tops in 64 further arrangements of the spectators, and refined the lowest. DFT tried 1 of its lowest paths, and a lower one may exist. Moves between sites, of the spectators too, are taken to be faster than the step.", "known_errors": ["Against 15 barriers of small molecules on Ru, Rh, Ir and NiAl, derived from measurements (three are those of functionals that match molecular beams, one of them RPBE), the mean absolute error was 0.41 eV (46% of the mean size) in rev-vdW-DF2, 0.50 (55%) in r²SCAN+rVV10, 0.35 (39%) in optB88-vdW and 0.16 (18%) in RPBE. On average rev-vdW-DF2 put the 7 from the gas 0.56 eV (77%) too low, the 5 splittings on the surface 0.29 eV (31%) too low and the 3 recombinations 0.28 eV (22%) too high. In rev-vdW-DF2, 29 differences between them of over 0.2 eV (0.87 on average) were 58% off, and 86% had the right sign. So rev-vdW-DF2 missed our pass mark (0.2 eV and 25%, with differences under 50% off and 85% right in sign). RPBE met it. Trends between faces are barely tested. No measured case had a halogen, a precursor or a large ligand, or was on Mo or a silicide.", "In all 26 whole reactions that were checked against tabulated enthalpies (of metal halides, carbonyls and RuO₄), all four methods put the way from the gaseous precursor to the film too far uphill, by a mean 1.6 to 1.9 eV a molecule (47% to 57% of the mean size). Their spread doesn't show this error, and how it's shared among the steps is unknown.", "That check is of clean faces. Among spectators only two values were checked, water's binding among O on Ru and CO's barrier to burning among O on Rh (with 0.44 of a layer, against the measured 0.5), and the mean absolute error was 0.18 eV (20% of the mean size) in rev-vdW-DF2, 0.33 (37%) in r²SCAN+rVV10, 0.18 (21%) in optB88-vdW and 0.27 (30%) in RPBE. These are too few for a pass.", "A lower arrangement may exist. A fragment that is no step's reactant has seldom had such a start.", "Of 161 random states and tops on covered faces, a search twice as long from another seed found one lower by over 0.1 eV for 29 (18%), by 1.12 eV at most, and only a higher one for 25. It found one for 1 of the 2 that had none.", "In 14 random cases with no spin in the narrower cells, VASP's r²SCAN+rVV10 gave the saddles' heights over their two ends within 0.008 eV of this program's on average (1.0% of their mean size), and 0.04 eV at worst."], "outcome": "On the lowest proposed path DFT found no saddle, and its products relaxed straight back to the reactants. The path may rise further, so the barrier is a lower bound for it. The top is no stationary point: DFT relaxed it with its reacting coordinates held where PET-MAD's path was highest, and with springs on any other bond within the adsorbate that was about to part.", "top_above_the_reactants_eV": {"covered": {"rev-vdW-DF2": 0.45, "r²SCAN+rVV10": 0.71, "optB88-vdW": 0.51, "RPBE": 0.37, "range": "0.34 eV, 67% of their mean size (0.26 eV without RPBE)"}}, "top_above_the_free_molecule_eV": {"covered": {"rev-vdW-DF2": -3.1, "r²SCAN+rVV10": -3.12, "optB88-vdW": -2.89, "RPBE": -0.17, "range": "2.95 eV, 127% of their mean size (0.23 eV without RPBE)", "signs": "agree"}}, "top_above_the_products_eV": {"covered": {"rev-vdW-DF2": 1.12, "r²SCAN+rVV10": 1.18, "optB88-vdW": 1.17, "RPBE": 1.37, "range": "0.25 eV, 21% of their mean size (0.06 eV without RPBE)"}}, "reaction_energy_eV": {"covered": {"rev-vdW-DF2": -0.68, "r²SCAN+rVV10": -0.47, "optB88-vdW": -0.66, "RPBE": -1.0, "range": "0.53 eV, 75% of their mean size (0.21 eV without RPBE)", "signs": "agree"}}, "entrance": "PET-MAD pressed the molecule through the layer onto the slab and lifted it off in several ways, and DFT relaxed only the highest point of the lowest one or two, with the height of its centre held and springs that keep its bonds from stretching far, which can raise it. A point whose layer then moved by over 0.8 Å is passed over, so the easiest way in may be lower. It lay 3.6 Å from the slab, and at 0.10 eV against the free molecule in rev-vdW-DF2. It was still 1.4 Å above the layer there, so that energy probably comes from bending the molecule or rearranging the layer, which weren't told apart. It may be a real cost of getting ready to bind, or may be the search's. In rev-vdW-DF2 it takes 0.6 eV/Å to hold it there, so it's on a steep slope, and the top lies elsewhere.", "rates": {"about": "By transition-state theory, at kT/h over the highest in free energy of the top and the two sides, with no tunnelling, diffusion or count of equivalent paths. Where two fragments meet, a constant is per site, and is to be multiplied by both coverages. The adsorbate's atoms vibrate harmonically on a rigid slab, with imaginary modes and those under 50 cm⁻¹ raised to that, which understates the entropy of what is loosely bound. They leave out the layer's own vibrations and the entropy of its arrangements.", "°C": [200, 300, 400], "forward": {"rev-vdW-DF2_zero_point_change_to_the_top_eV": -0.01, "rev-vdW-DF2_prefactor_over_the_top_at_300_°C_per_s": "4.3e+12", "log10_rate_constant_per_s": {"rev-vdW-DF2": [8.0, 8.8, 9.4], "r²SCAN+rVV10": [5.2, 6.5, 7.4], "optB88-vdW": [7.3, 8.3, 8.9], "RPBE": [8.7, 9.4, 9.9], "range": [3.5, 2.9, 2.5], "range_without_RPBE": [2.8, 2.3, 2.0]}}, "backward": {"rev-vdW-DF2_zero_point_change_to_the_top_eV": 0.0, "rev-vdW-DF2_prefactor_over_the_top_at_300_°C_per_s": "2.0e+12", "log10_rate_constant_per_s": {"rev-vdW-DF2": [0.4, 2.4, 3.9], "r²SCAN+rVV10": [-0.2, 2.0, 3.5], "optB88-vdW": [-0.1, 2.1, 3.6], "RPBE": [-2.3, 0.3, 2.1], "range": [2.7, 2.1, 1.8], "range_without_RPBE": [0.6, 0.4, 0.4]}}, "from_the_gas": {"about": "Of an ideal gas that is trapped at every collision, and then either leaves or takes this step, on 15 sites a nm². It assumes a free way to where the path begins, which may be a ready hole in the layer, so the real chance may be orders of magnitude lower.", "collisions_per_site_and_s_at_10_Pa": [4000.0, 3600.0, 3300.0], "log10_chance_per_collision_if_the_way_in_is_free": {"rev-vdW-DF2": [0.0, 0.0, 0.0], "r²SCAN+rVV10": [0.0, 0.0, 0.0], "optB88-vdW": [0.0, 0.0, 0.0], "RPBE": [-5.5, -5.6, -5.7], "range": [5.5, 5.6, 5.7], "range_without_RPBE": [0.0, 0.0, 0.0]}}}, "in_rev-vdW-DF2": {"apart": {"MoBr4*": "Mo to 3 Mo; Br to 1 Mo (×4)", "MoBr3*": "Mo to 4 Mo; Br to 3 Mo (×2)", "Br*": "Br to 3 Mo"}, "along_the_path": {"before": {"eV_against_the_top_on_the_structures_mesh": -0.02, "parting_Mo1–Br3_Å": 3.44, "bonded": "Mo to 4 Mo; Br to 3 Mo (×2); Br to 1 Mo"}, "top": {"eV_against_the_top_on_the_structures_mesh": 0.0, "parting_Mo1–Br3_Å": 3.22, "bonded": "Mo to 4 Mo; Br to 2 Mo; Br to 3 Mo; Br to 1 Mo"}}, "at_the_top": {"bonds_to_the_slab_Å": {"Mo1–Mo(s)": [2.39, 2.59, 3.01, 3.38], "Br2–Mo(s)": [2.67, 2.76], "Br3–Mo(s)": [2.57, 2.79, 2.79], "Br5–Mo(s)": [2.65]}, "own_bonds_Å": {"Mo1–Br2": 2.65, "Mo1–Br4": 2.52, "Mo1–Br5": 2.52}, "bader_charge_e": -1.15, "bader_charges_e": {"Mo1": 0.72, "Br2": -0.45, "Br3": -0.46, "Br4": -0.5, "Br5": -0.46}, "work_function_eV": {"the_layer_alone": 4.43, "with_it": 4.89}, "wavenumbers_cm-1": "44 48 59 75 82 91 96 122 129 138 150 161 167 230 240", "to_the_nearest_spectators_Å": ["Br2–Br(l) 3.35", "Br2–Br(l) 3.35", "Br3–Br(l) 3.36"], "structure_Å": "Mo1 0.00 0.00 1.95; Br2 1.27 -2.32 2.24; Br3 3.19 0.46 2.07; Br4 -1.33 -0.74 3.96; Br5 0.36 2.38 2.71; Mo(s) 1.55 -0.19 -0.11; Mo(s) 0.46 2.30 0.06; Mo(s) -0.32 -2.76 0.03; Mo(s) -1.25 -0.22 -0.07; Mo(s) 2.40 -2.81 -0.13; Mo(s) 4.29 -0.32 -0.12; Mo(s) 3.22 2.23 -0.09; Br(l) -1.78 -3.71 2.06; Br(l) 1.52 -5.65 2.19; Br(l) 3.94 3.73 1.96"}}, "notes": ["The clean face's top is no saddle."], "doubts": ["Some of these results are doubtful; see the notes after them."], "notes_on_the_results": {"doubts": ["On PET-MAD 6 of 56 starts of MoBr4* broke up, so it may split where it reaches the slab, as most of those starts put it in a ready hole in the layer. Its state is only the lowest that stayed whole.", "In rev-vdW-DF2 4 of 6 starts of MoBr4* on the clean face didn't stay as they were. The lowest of those became Mo* + 4 Br*, 1.16 eV below the given state, which may be short-lived.", "On PET-MAD 110 of 112 starts of MoBr4* on the clean face broke up, so it may split as it lands. Its state is only the lowest that stayed whole."]}, "run_times": ["a search for a fragment's layers with the learned potential PET-MAD (78 atoms): 1,186 s on 16 vCPUs (AMD EPYC).", "anneals by molecular dynamics, and relaxations with a learned potential, and not DFT (70 atoms): 137 s on one shared H100.", "relaxations with a learned potential, and not DFT (70 atoms): 1 s on one shared H100.", "rev-vdW-DF2 relaxation of a slab in our DFT code, 4 runs (70 atoms): 35 to 64 s each on 16 vCPUs (AMD EPYC).", "rev-vdW-DF2 single point on a slab in our DFT code, with a search for lower electronic states, 4 runs (70 to 75 atoms): 18 to 1,362 s each on 16 vCPUs (AMD EPYC, Intel Xeon).", "a search for a fragment's poses with the learned potential PET-MAD (69 atoms): 486 s on 16 vCPUs (AMD EPYC).", "a search for a step's saddles with the learned potential PET-MAD, 2 runs (69 to 75 atoms): 613 to 1,079 s each on 16 vCPUs (AMD EPYC, Intel Xeon).", "a search for a fragment's poses among spectators with the learned potential PET-MAD (75 atoms): 456 s on 16 vCPUs (AMD EPYC).", "rev-vdW-DF2 search for a saddle and its ends in our DFT code, with the learned potential PET-MAD choosing the steps (75 atoms): 739 s on 16 vCPUs (AMD EPYC).", "r²SCAN+rVV10 single point on a slab in our DFT code, with a search for lower electronic states, 2 runs (70 to 75 atoms): 139 to 375 s each on 16 vCPUs (AMD EPYC, Intel Xeon).", "optB88-vdW single point on a slab in our DFT code, with a search for lower electronic states, 2 runs (70 to 75 atoms): 48 to 65 s each on 16 vCPUs (AMD EPYC, Intel Xeon).", "RPBE single point on a slab in our DFT code, with a search for lower electronic states, 2 runs (70 to 75 atoms): 48 to 96 s each on 16 vCPUs (Intel Xeon).", "rev-vdW-DF2 force constants of an adsorbate by finite differences in our DFT code (75 atoms): 679 s on 16 vCPUs (Intel Xeon)."]}